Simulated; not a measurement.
{"formula": "P4O7Se", "space_group": "P-1", "property": "electric field gradients and quadrupole couplings", "method": {"name": "r²SCAN+rVV10", "program": "dft", "known_error": "In our tests on 74 crystals, 83 quadrupole couplings of various elements lay typically 10% from the measured ones, and within 25% four times in five, though small ones can be far off."}, "notes": ["The gradients are for atoms at rest. Vzz is the tensor's principal value of largest size. A coupling is the size of eQVzz/h, for the isotope's tabulated quadrupole moment Q (Stone, IAEA, INDC(NDS)-0833, 2021). A site's number counts its element's sites in the structure's order.", "The remaining notes are on the crystal's structure and ground state.", "In a crystal of molecules, the gap in r²SCAN+rVV10 was typically 35 to 45% narrower than by G₀W₀ in our tests."], "structure": {"cell": {"a": 6.68, "b": 7.15, "c": 8.168, "alpha": 93.58, "beta": 104.96, "gamma": 94.52}, "sites": [["P", "2i", 0.1312, 0.2738, 0.2675], ["P", "2i", 0.2047, 0.0227, 0.8601], ["P", "2i", 0.2369, 0.7527, 0.6021], ["P", "2i", 0.2796, 0.6438, 0.9461], ["O", "2i", -0.0086, 0.7088, 0.5763], ["O", "2i", 0.0342, 0.0504, 0.192], ["O", "2i", 0.0259, 0.6166, 0.8742], ["O", "2i", 0.2538, 0.2202, 0.922], ["O", "2i", 0.2767, 0.9674, 0.6921], ["O", "2i", 0.3095, 0.8795, 0.9882], ["O", "2i", 0.3381, 0.6363, 0.7586], ["Se", "2i", 0.3462, 0.7189, 0.3934]], "relaxed_in": "r²SCAN+rVV10", "starting_structure": "a calculated one from the Materials Project"}, "values": {"sites": {"P1": {"Vzz_1e21_V_per_m2": -17.2, "asymmetry": 0.08}, "P2": {"Vzz_1e21_V_per_m2": -7.71, "asymmetry": 0.18}, "P3": {"Vzz_1e21_V_per_m2": -7.92, "asymmetry": 0.25}, "P4": {"Vzz_1e21_V_per_m2": -17.4, "asymmetry": 0.07}, "O1": {"Vzz_1e21_V_per_m2": 12.9, "asymmetry": 0.48, "Vzz_axis": "at 27° to its shortest bond (to P)", "isotope": "17O", "quadrupole_coupling_size_MHz": 7.98, "highest_NQR_line_MHz": 2.3}, "O2": {"Vzz_1e21_V_per_m2": 12.3, "asymmetry": 0.5, "Vzz_axis": "at 28° to its shortest bond (to P)", "isotope": "17O", "quadrupole_coupling_size_MHz": 7.62, "highest_NQR_line_MHz": 2.19}, "O3": {"Vzz_1e21_V_per_m2": 12.6, "asymmetry": 0.33, "Vzz_axis": "at 25° to its shortest bond (to P)", "isotope": "17O", "quadrupole_coupling_size_MHz": 7.81, "highest_NQR_line_MHz": 2.3}, "O4": {"Vzz_1e21_V_per_m2": 7.12, "asymmetry": 0.1, "Vzz_axis": "towards a neighbouring P", "isotope": "17O", "quadrupole_coupling_size_MHz": 4.41, "highest_NQR_line_MHz": 1.32}, "O5": {"Vzz_1e21_V_per_m2": 13.0, "asymmetry": 0.58, "Vzz_axis": "at 30° to its shortest bond (to P)", "isotope": "17O", "quadrupole_coupling_size_MHz": 8.04, "highest_NQR_line_MHz": 2.28}, "O6": {"Vzz_1e21_V_per_m2": 12.4, "asymmetry": 0.56, "Vzz_axis": "at 28° to its shortest bond (to P)", "isotope": "17O", "quadrupole_coupling_size_MHz": 7.67, "highest_NQR_line_MHz": 2.18}, "O7": {"Vzz_1e21_V_per_m2": 13.0, "asymmetry": 0.46, "Vzz_axis": "at 26° to its shortest bond (to P)", "isotope": "17O", "quadrupole_coupling_size_MHz": 8.05, "highest_NQR_line_MHz": 2.33}, "Se": {"Vzz_1e21_V_per_m2": 47.4, "asymmetry": 0.09}}}, "ground_state": {"method": "r²SCAN+rVV10", "program": "dft", "energy_above_hull_meV_per_atom": 101, "magnetic_order": "none"}, "notes_on_the_results": {"notes": ["By Löwdin's projections, O1's p orbital along the axis of Vzz holds 1.44 electrons, and the two across it 1.79 each on average; O5's p orbital along the axis of Vzz holds 1.46 electrons, and the two across it 1.79 each on average; O7's p orbital along the axis of Vzz holds 1.44 electrons, and the two across it 1.79 each on average. These counts move charge from anions to cations, so they compare only between sites with like neighbours, and to about 0.03 electron. In our tests such counts followed large changes of a gradient, but not always those of about 10%."]}, "run_times": {"this_property": ["r²SCAN+rVV10 single point with electric field gradients (24 atoms, 120 k-points): 20 s on 16 vCPUs (AMD EPYC).", "r²SCAN+rVV10 single point (24 atoms, 120 k-points): 40 s on 16 vCPUs (Intel Xeon).", "Together these used 16 vCPU-minutes."]}}